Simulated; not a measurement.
{"formula": "PaI3Cl", "space_group": "C2/m", "property": "band gap", "method": {"name": "HSE06, without phonons or spin–orbit coupling", "program": "dft", "known_error": "We have no test on such magnets, and in our tests on four magnetic dioxides of actinides HSE06 missed the measured gap by 0.3 eV on average."}, "notes": ["Whether the gap is direct is judged in the zone of the magnetic cell, which is twice as large as the crystal's primitive cell and folds its bands.", "Spin–orbit coupling, which is left out, splits a partly filled f shell, and may change this gap markedly.", "The remaining notes are on the crystal's structure and ground state.", "Few compounds of Pa have been made, so a missing competing phase is likelier than usual.", "A partly filled 5f shell has several states in r²SCAN, and a calculation can end in one that is up to 0.1 eV per atom above the lowest, with another gap and another ranking of the magnetic orders. An order of the 5f electrons can distort a crystal far more here than it really does: in our tests it strained a cubic one by 3.5%.", "r²SCAN puts the filled 5f levels of protactinium too high and the empty ones too low, so the real gap may be much wider than r²SCAN's, as it was by 1.5 to 2 eV in our tests of three dioxides.", "r²SCAN+rVV10 can choose the wrong magnetic order, or give one to a crystal that really has none."], "caution": "The crystal's structure or ground state is in some doubt; see the notes after the results.", "structure": {"cell": {"a": 13.691, "b": 8.73, "c": 9.755, "beta": 133.2}, "sites": [["Pa", "4e", 0.25, 0.25, 0], ["I", "4i", 0.2177, 0, 0.1919], ["I", "8j", 0.0413, 0.2534, 0.3162], ["Cl", "4i", 0.2688, 0, 0.8483]], "relaxed_in": "r²SCAN+rVV10", "starting_structure": "a calculated one from the Alexandria database"}, "values": {"band_gap_eV": 2.89, "gap_type": "direct", "least_direct_gap_eV": 2.89, "band_gap_with_spin_orbit_eV": null}, "ground_state": {"method": "r²SCAN+rVV10", "program": "dft", "energy_above_hull_meV_per_atom": 62, "band_gap_eV": 0.89, "band_gap_with_spin_orbit_eV": 0.71, "magnetic_order": "antiferromagnetic"}, "notes_on_the_results": {"notes": ["HSE06 with spin–orbit coupling isn't set up here for magnets. The change that the coupling makes in r²SCAN+rVV10 would leave a gap of 2.72 eV, but what it does to this partly filled shell there needn't hold in HSE06.", "The remaining notes are on the crystal's structure and ground state.", "The crystal's relaxation began in space group Imma with 10 atoms in the primitive cell, and didn't keep that symmetry.", "The ground state's moments on protactinium are the spins alone, without the orbital moments that spin–orbit coupling brings. The real moments on protactinium, and their order, may be quite different, or they may vanish.", "The ground state's band edges weren't searched for again with spin–orbit coupling, so its gap with that may be too wide."]}, "run_times": {"this_property": ["HSE06 single point with band energies, 2 runs (20 atoms, 9 k-points, bands at 7 k-points, spin-polarised): 24 to 33 min each on 32 vCPUs (Intel Xeon).", "PBEsol+U single point, 2 runs (20 atoms, 4 k-points, spin-polarised): 59 s to 2.1 min each on 4 vCPUs (Intel Xeon).", "PBEsol+U search for the lowest filling of the orbitals (20 atoms, 4 k-points, spin-polarised, light settings): 6.6 min on 4 vCPUs (Intel Xeon).", "Together these used 31 vCPU-hours."]}}